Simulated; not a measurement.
{"molecule": "InEt(hmds)", "what": "The cross section and rate for the ionisation of (bis(trimethylsilyl)amido)(ethyl)indium by electrons, with its polarisability, in the gas", "formula": "C8H23InNSi2", "ligands": {"Et": "ethyl", "hmds": "bis(trimethylsilyl)amido"}, "about": "Each species is calculated as one molecule in vacuum, in its lowest form found. Molecules are chosen to fill series, and some have never been made.", "series": ["The ions of InEtX, in the gas", "The ions of InEtₙ(hmds), in the gas"], "method": {"structure": "The lowest form found of the neutral, a doublet, from starts that the learned potential OrbMol-v2 proposed. It was relaxed in ωB97X-D3(BJ), in PySCF.", "cross_section": "The binary-encounter-Bethe (BEB) model of Kim and Rudd (Phys. Rev. A 50, 3954), a formula with no fitted constant, on the binding and kinetic energies of Hartree–Fock orbitals from PySCF 2.15.1. Those are in def2-TZVP. The level with the largest share (99%) of the orbital that ωB97X-D3(BJ)'s ion lacks is moved to ωB97M-V's vertical ionisation energy, as is any that lies above that, and the others keep Hartree–Fock's energies, which are often too deep. The rates depend strongly on those levels, so they're rougher than the peak. It's the total over all the ions that a collision gives, but leaves out excitation followed by autoionisation. Orbitals of like energies are listed together. Atoms beyond Ne have that basis uncontracted, and SBKJC core potentials, after Huo and Kim (Chem. Phys. Lett. 319, 576). Ionisation from those cores is left out.", "on_G₀W₀'s_levels": "The same sum, on ωB97X-D3(BJ)'s orbitals in that basis, with their binding energies from PySCF's G₀W₀ (density-fitted, by analytic continuation), and with no level moved. Each estimates a band of the photoelectron spectrum, without spin–orbit coupling, though beyond about 20 eV a real band often breaks up into satellites. Levels that DFT puts deeper than 40 eV only keep DFT's energies, and are marked so. A level's make-up is Löwdin's, in the free atoms' orbitals. Each spin has levels of its own, which only roughly stand for the ion's multiplets.", "dipole_and_polarisability": "ωB97M-V without its VV10 term, in PySCF, with all electrons in x2c-TZVPPall and diffuse functions. The polarisability is the electronic part alone, from the dipole in small static fields."}, "checks_against_measurements": ["On 13 measured peak cross sections of main-group molecules (etchants, CO2 and halides of Si, Ga, Ge and Sn), BEB on Hartree–Fock's levels is off by a mean of 1.54 Å² (20.6%), and it misses the limits that were set beforehand (20% in values, 50% in their differences, and 85% of those with the right sign). Its mean signed error is -9.8%, and its largest is 3.71 Å². Its differences between related molecules are 38% off, and 10 of the 11 that are clearly not zero have the right sign. On those 13, BEB on G₀W₀'s levels is off by 22.7%, and misses the limits too. On 7 more (alcohols, oxides of nitrogen and C2H2), which are too few to judge, the two are off by 12.5% and 20.6%, or 16.1% and 19.5% with a rough value for SiMe4.", "The rates, and the cross sections away from the peak, aren't checked.", "On 240 measured photoelectron bands up to 20 eV, of 50 small closed-shell molecules with no metal (matched in order), G₀W₀ is off by a mean of 0.24 eV (1.6%) and at most 1.0 eV, which passes the limit of 3% that was set beforehand. On 58 measured first bands of closed shells, many with heavy atoms, G₀W₀ is off by a mean of 0.15 eV (1.3%) and at most 0.5 eV, which passes the limit of 3% that was set beforehand. Radicals' aren't checked.", "On 16 measured polarisabilities (of hydrides, halides, three metallocenes and OsO4), ωB97M-V is off by a mean of 0.31 Å³ (3.6%), which passes the limit of 6% that was set beforehand, as do its trends. It had no case like this one, so this counts as unchecked."], "vertical_ionisation_energy_eV": {"ωB97M-V": 6.78, "PBE0-D3(BJ)": 6.64, "r²SCAN-D4": 6.61, "B2GP-PLYP-D3(BJ)": 6.64}, "Hartree–Fock_orbitals_[binding_eV,kinetic_eV,electrons]": [[7.5, 25.7, 1, "moved to the ionisation energy"], [9.3, 33.7, 1], [9.6, 37.0, 1], [9.8, 37.4, 1], [10.4, 35.9, 1], [11.4, 29.2, 3], [11.5, 30.4, 2], [11.8, 27.5, 1], [12.3, 29.0, 2], [12.7, 33.9, 2], [13.2, 31.1, 1], [13.4, 28.7, 3], [14.0, 31.4, 2], [14.2, 26.6, 6], [14.5, 25.6, 4], [14.9, 24.9, 6], [15.3, 24.2, 7], [15.7, 23.4, 3], [16.4, 23.1, 4], [17.9, 25.0, 2], [22.3, 35.0, 2], [24.9, 32.9, 8], [25.6, 41.6, 2], [26.1, 30.0, 2], [26.9, 77.6, 2], [27.4, 106.2, 4], [27.6, 121.6, 4], [27.9, 90.2, 1], [28.2, 79.7, 1], [29.6, 56.9, 2], [97.0, 89.6, 6], [144.3, 59.7, 2], [304.8, 435.9, 16], [421.3, 601.9, 2]], "BEB_cross_section_Å²": {"8 eV": 0.238, "10 eV": 0.699, "12 eV": 1.66, "15 eV": 4.53, "20 eV": 12.6, "30 eV": 23.8, "50 eV": 33.0, "70 eV": 34.8, "100 eV": 33.7, "200 eV": 26.6, "500 eV": 15.6, "1000 eV": 9.46}, "its_peak": {"eV": 72, "Å²": 34.9}, "BEB_rate_coefficient_for_Maxwellian_electrons_m³_per_s": {"kT = 2 eV": {"value": 1.2e-15, "with_the_methods'_highest_and_lowest_ionisation_energies": [1.2e-15, 1.2e-15]}, "kT = 3 eV": {"value": 7.6e-15, "with_the_methods'_highest_and_lowest_ionisation_energies": [7.6e-15, 7.9e-15]}, "kT = 5 eV": {"value": 4.6e-14, "with_the_methods'_highest_and_lowest_ionisation_energies": [4.6e-14, 4.7e-14]}, "kT = 10 eV": {"value": 2.4e-13, "with_the_methods'_highest_and_lowest_ionisation_energies": [2.4e-13, 2.4e-13]}}, "on_G₀W₀'s_levels": {"G₀W₀_levels_[binding_eV,kinetic_eV,electrons,make-up]": [[7.0, 29.2, 1, "30% In 5p, 26% In 5s"], [8.5, 39.5, 1, "58% N 2p, 28% C 2p"], [8.8, 38.7, 1, "55% N 2p, 28% C 2p"], [8.9, 35.9, 1, "44% C 2p, 29% N 2p"], [9.5, 37.4, 1, "50% C 2p, 28% N 2p"], [10.6, 30.1, 5, "65% C 2p"], [10.9, 28.2, 1, "57% C 2p"], [11.2, 29.3, 2, "46% C 2p, 22% N 2p"], [11.5, 34.7, 2, "37% C 2p, 35% N 2p"], [12.3, 31.0, 2, "36% C 2p, 24% N 2p"], [12.5, 28.5, 2, "50% C 2p, 46% H 1s"], [13.0, 31.0, 2, "70% C 2p, 26% H 1s"], [13.3, 27.6, 6, "60% C 2p, 37% H 1s"], [13.6, 26.2, 4, "59% C 2p, 36% H 1s"], [14.0, 25.5, 6, "59% C 2p, 33% H 1s"], [14.3, 24.7, 7, "58% C 2p, 32% H 1s"], [14.5, 23.6, 3, "58% C 2p, 26% H 1s"], [15.1, 23.5, 4, "56% C 2p, 23% H 1s"], [16.1, 25.1, 2, "32% C 2p, 31% N 2p"], [19.8, 36.8, 2, "38% C 2s, 36% H 1s"], [21.8, 34.0, 8, "51% C 2s, 37% H 1s"], [22.1, 54.2, 2, "32% C 2s, 24% H 1s"], [22.8, 35.6, 2, "44% C 2s, 30% H 1s"], [23.2, 87.6, 2, "61% In 4d"], [23.7, 103.3, 1, "80% In 4d"], [23.8, 114.2, 7, "92% In 4d"], [24.1, 56.7, 2, "45% C 2s, 27% In 4d"], [24.7, 52.5, 2, "48% N 2s"], [84.7, 89.8, 6, "100% In 4p", "DFT's"], [127.8, 60.5, 2, "99% In 4s", "DFT's"], [278.9, 435.5, 16, "99% C 1s", "DFT's"], [390.3, 601.4, 2, "100% N 1s", "DFT's"]], "BEB_cross_section_Å²": {"8 eV": 0.172, "10 eV": 0.854, "12 eV": 2.37, "15 eV": 6.68, "20 eV": 16.0, "30 eV": 28.7, "50 eV": 38.3, "70 eV": 39.9, "100 eV": 38.3, "200 eV": 29.9, "500 eV": 17.4, "1000 eV": 10.5}, "its_peak": {"eV": 69, "Å²": 39.9}, "BEB_rate_coefficient_for_Maxwellian_electrons_m³_per_s": {"kT = 2 eV": 1.5e-15, "kT = 3 eV": 1e-14, "kT = 5 eV": 6e-14, "kT = 10 eV": 2.9e-13}, "agreement": "Its first level, at 6.97 eV, is 3% above ωB97M-V's vertical ionisation energy. Its peak is 14% above that on Hartree–Fock's levels, and its rate at kT = 3 eV is 31% above theirs."}, "in_ωB97M-V": {"dipole_moment_D": 1.02, "mean_polarisability_Å³": 29.7}, "atoms_in_ωB97X-D3(BJ)_Å": "In 0.000 0.000 0.000; C 1.785 2.491 -0.412; C 1.067 1.783 0.735; H 2.391 3.340 -0.051; H 2.457 1.809 -0.957; H 1.074 2.892 -1.152; H 0.344 2.435 1.248; H 1.770 1.409 1.497; C 1.054 -3.425 -2.291; Si 1.773 -1.713 -2.032; C 3.003 -1.376 -3.406; C 2.686 -1.714 -0.382; N 0.569 -0.506 -1.941; Si -0.302 0.273 -3.185; C 0.766 1.437 -4.197; C -1.652 1.301 -2.360; C -1.103 -0.946 -4.363; H 1.840 -4.197 -2.315; H 0.351 -3.679 -1.482; H 0.499 -3.476 -3.241; H 2.511 -1.414 -4.392; H 3.463 -0.382 -3.297; H 3.807 -2.130 -3.407; H 3.501 -2.455 -0.376; H 2.020 -1.982 0.459; H 3.131 -0.728 -0.167; H 0.159 1.976 -4.944; H 1.260 2.182 -3.556; H 1.551 0.886 -4.737; H -2.236 1.862 -3.108; H -2.364 0.668 -1.803; H -1.232 2.051 -1.666; H -1.700 -0.432 -5.134; H -0.337 -1.546 -4.880; H -1.765 -1.642 -3.822", "run_times": ["ωB97X-D3(BJ) relaxations of a neutral species, with its vibrations, and its single points in four functionals and with spin–orbit coupling, and its ions at that structure, its Hartree–Fock orbitals and its dipole in small fields, in PySCF (35 atoms): 5,181 s on 16 vCPUs (AMD EPYC).", "ωB97X-D3(BJ) single points of a neutral and its cation, with the neutral's Hartree–Fock orbitals and G0W0 levels, in PySCF (35 atoms): 1,650 s on 32 vCPUs (AMD EPYC)."]}